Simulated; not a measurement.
{"material": "amorphous SiO₂/largely crystalline HfO₂ with an oxide layer of Be", "family": "dipole layers between amorphous silica and largely crystalline hafnia", "design": {"dopant": "Be", "codopant": null, "share": 50}, "added_cations_1e14_per_cm2": {"Be": 7.26}, "method": "Learned potentials made this structure. NEP89 quenched the two films, and PET-MAD relaxed them, and then, with every mass set to 25 u, melted the middle of the stack at 5000 K, held it at 3200 K for 4.5 ps, cooled it to 1400 K in 9 ps and then to 100 K, and relaxed it. r²SCAN at 500 eV (PAW, Γ point, dipole correction) then relaxed it for up to 12 steps, towards 0.12 eV/Å. Atoms tagged 0 stayed where the potentials put them, and those tagged 2 moved as one body. The undoped stacks' and crystalline oxides' values were calculated beforehand in the DFT code, with the same PAW files. A threshold shift is the vacuum step of a blank, which is the same stack with a layer of HfO₂, less this stack's.", "check_against_measurements": "This method missed its check: for six elements, differences between mean shifts were 0.32 V off, where 0.25 was allowed and predicting no change gives 0.44. That supports a large change's direction, and not its size. The other quantities are unchecked. No measured shift was compared for Be.", "limits": "There is no silicon channel, gate metal or fixed charge, and the layer was put at the interface by hand. The potentials have no explicit long-range electrostatics. PET-MAD's energies favour large dipoles more than r²SCAN's do, so it probably exaggerates differences between layers. The slab's free faces can set its gap. The melt's height is fixed by an assumed volume for each oxide, which the added thickness mostly repeats.", "note": "This is one small glass. Its step scatters from glass to glass by 0.6 to 1.2 V, depending on the layer, so only the mean of many is a prediction. A state's shares are as the DFT code divides it among the atoms, and another division would give other shares.", "zero_of_the_shifts": "The blank only adds HfO₂ to HfO₂, which should shift nothing, yet its vacuum step lies 0.26 ± 0.05 V from that of the stack with no layer, for an unknown cause. So the zero of these shifts is unsure by about that much, and those from the blank were mostly more negative than the measured ones.", "threshold_shift_of_all_cells_V": {"mean": 0.151, "standard_error": 0.078, "cells": 127, "mean_from_the_stack_with_no_layer": 0.411}, "r2SCAN": {"vacuum_step_hafnia_less_silica_eV": -2.398, "slab_gap_eV": 3.82, "highest_filled_state_shares": {"O": 0.94, "Si": 0.04, "Hf": 0.0, "Be": 0.02}, "lowest_empty_state_shares": {"O": 0.4, "Si": 0.0, "Hf": 0.6, "Be": 0.0}, "threshold_shift_V": 0.753, "largest_force_left_eV_per_angstrom": 0.088, "dopants": {"Be": {"effective_coordination_number": 3.16, "oxygen_bond_angstrom": 1.58, "share_of_its_oxygens_on_Si": 0.57, "share_of_its_oxygens_on_Hf": 0.74}}, "Si_O_Si_bridges": 39, "oxygens_on_one_Si": 18, "O_O_bonds": 0}, "structure_from_the_learned_potentials": {"cell_angstrom": [10.5, 10.5, 28.0], "elements": "O O O O O O Si Si Si O O O Si O Si Si Si Si O O O O O Si O O O Si O O Si O O O Si O O O Si O O Si O O O O O Si Si O Si O O O O O Si O O Si O Si O Si Si Si O O Si O O O O Hf Hf O Hf Hf O O Hf O O O Hf O O O O O O O Hf O Hf O O O O O Hf Hf O O O Hf Hf Hf O Hf O Hf O O O Hf O Hf O O O O O Hf O O O O O Hf O O Hf O Hf O O O Hf O O Hf Hf O Be O O Be O O Be Be Be O O Be Be O Be O", "tags": "1100110000001101000110000111010110110110110000010000101110000101010101111222211212222121212221212122212221121111211212122121111222121111111122121111111111111111", "positions_angstrom": [[9.324, 7.533, 12.44], [2.796, 6.288, 11.007], [2.245, 6.961, 6.192], [9.739, 0.756, 5.405], [1.619, 0.95, 11.339], [5.974, 10.139, 10.78], [4.377, 3.445, 6.973], [8.325, 4.834, 6.754], [2.793, 5.748, 7.12], [3.972, 4.904, 6.341], [1.731, 2.239, 9.043], [9.006, 8.667, 5.733], [4.571, 0.386, 14.249], [4.834, 1.409, 13.039], [6.05, 4.673, 8.981], [5.987, 8.544, 11.153], [5.438, 9.182, 6.81], [8.047, 7.608, 6.53], [8.058, 1.578, 7.176], [3.458, 2.718, 11.122], [4.532, 8.059, 10.571], [2.16, 9.079, 7.942], [0.265, 2.458, 6.982], [9.608, 6.411, 8.764], [4.755, 3.789, 8.534], [6.946, 3.941, 10.179], [1.11, 5.64, 12.924], [10.148, 0.056, 14.05], [3.973, 8.956, 6.134], [7.469, 5.647, 12.151], [6.451, 1.424, 7.054], [7.7, 3.183, 12.872], [8.917, 4.411, 18.976], [10.213, 9.863, 7.612], [8.359, 6.809, 11.425], [3.862, 4.112, 16.396], [1.187, 9.284, 5.535], [5.386, 5.894, 9.788], [4.247, 2.858, 12.504], [9.506, 5.06, 7.866], [9.274, 6.072, 10.285], [2.835, 3.646, 15.21], [5.422, 9.258, 8.453], [1.712, 4.614, 7.592], [3.032, 2.526, 6.86], [6.487, 8.022, 6.403], [5.645, 2.652, 6.342], [3.961, 6.68, 9.93], [9.346, 2.083, 6.316], [3.34, 6.514, 8.433], [2.411, 8.58, 6.407], [6.914, 4.845, 7.6], [7.334, 7.821, 10.646], [8.411, 7.38, 8.139], [0.448, 9.416, 10.074], [5.838, 9.98, 14.849], [2.604, 1.601, 10.276], [0.404, 7.352, 8.536], [8.251, 6.157, 5.817], [1.647, 2.975, 7.614], [6.047, 0.08, 6.25], [2.22, 6.689, 12.495], [5.942, 1.275, 8.587], [6.916, 4.167, 11.813], [10.173, 9.781, 5.991], [5.216, 0.079, 9.404], [8.738, 3.546, 5.832], [3.699, 0.548, 9.674], [0.667, 8.96, 8.556], [5.377, 3.977, 12.303], [1.515, 8.225, 12.644], [3.597, 9.619, 13.862], [3.332, 3.397, 13.73], [2.019, 4.482, 21.062], [9.016, 4.476, 21.068], [0.267, 0.34, 20.771], [0.272, 7.065, 22.164], [7.4, 8.31, 18.394], [7.453, 1.356, 15.653], [7.27, 5.591, 20.784], [2.194, 5.478, 17.329], [7.27, 0.342, 20.778], [5.521, 5.921, 22.595], [0.251, 3.062, 20.58], [3.768, 1.812, 22.164], [2.069, 9.57, 18.965], [2.017, 0.672, 22.581], [0.208, 4.934, 17.252], [5.516, 3.11, 22.548], [4.13, 1.196, 15.592], [2.027, 8.365, 22.527], [3.786, 8.314, 20.575], [0.263, 1.813, 22.163], [3.724, 9.579, 16.916], [3.777, 7.067, 22.163], [1.794, 2.448, 15.7], [9.022, 8.362, 22.541], [7.43, 4.401, 16.16], [2.023, 5.925, 22.587], [2.01, 3.112, 22.53], [5.522, 9.727, 21.059], [0.259, 8.7, 18.366], [9.018, 0.667, 22.588], [3.771, 0.342, 20.769], [5.527, 8.363, 22.538], [5.469, 0.414, 17.132], [2.306, 0.747, 16.964], [5.522, 4.476, 21.071], [5.513, 9.27, 18.782], [8.312, 3.011, 14.716], [4.031, 6.423, 17.858], [5.552, 5.213, 17.062], [5.513, 0.667, 22.586], [1.991, 4.343, 18.931], [7.298, 9.624, 16.863], [7.266, 1.813, 22.17], [6.846, 1.38, 18.219], [9.018, 9.726, 21.061], [9.263, 7.396, 17.711], [9.025, 5.92, 22.592], [3.776, 3.063, 20.582], [5.554, 6.658, 15.623], [3.774, 5.589, 20.779], [8.79, 0.732, 17.31], [10.18, 10.058, 12.476], [9.114, 1.792, 18.999], [9.771, 2.433, 16.644], [9.009, 3.11, 22.546], [7.264, 3.06, 20.585], [2.02, 9.731, 21.055], [0.235, 10.256, 17.145], [0.268, 5.588, 20.778], [3.601, 8.306, 18.437], [1.507, 1.747, 18.365], [0.166, 3.147, 18.481], [1.695, 7.378, 17.736], [4.088, 1.546, 18.095], [6.953, 6.382, 18.023], [4.905, 7.905, 14.267], [8.924, 9.6, 18.947], [0.266, 8.313, 20.578], [7.274, 7.067, 22.17], [8.778, 5.443, 17.354], [7.276, 8.311, 20.58], [0.687, 5.006, 14.196], [6.004, 8.244, 12.743], [5.294, 4.054, 18.816], [7.62, 2.109, 19.322], [10.052, 4.076, 14.696], [1.902, 4.998, 15.29], [0.222, 2.65, 15.31], [2.057, 9.372, 13.627], [10.445, 8.484, 12.326], [3.473, 6.833, 13.53], [9.957, 1.677, 14.242], [7.445, 10.249, 15.203], [4.272, 2.857, 18.993], [1.155, 10.163, 14.586], [0.541, 10.444, 11.175], [8.9, 9.884, 14.828]]}, "structure_after_r2SCAN": {"cell_angstrom": [10.5, 10.5, 28.0], "elements": "O O O O O O Si Si Si O O O Si O Si Si Si Si O O O O O Si O O O Si O O Si O O O Si O O O Si O O Si O O O O O Si Si O Si O O O O O Si O O Si O Si O Si Si Si O O Si O O O O Hf Hf O Hf Hf O O Hf O O O Hf O O O O O O O Hf O Hf O O O O O Hf Hf O O O Hf Hf Hf O Hf O Hf O O O Hf O Hf O O O O O Hf O O O O O Hf O O Hf O Hf O O O Hf O O Hf Hf O Be O O Be O O Be Be Be O O Be Be O Be O", "tags": "1100110000001101000110000111010110110110110000010000101110000101010101111222211212222121212221212122212221121111211212122121111222121111111122121111111111111111", "positions_angstrom": [[9.318, 7.724, 12.324], [2.792, 6.327, 10.989], [2.245, 6.961, 6.192], [9.739, 0.756, 5.405], [1.723, 0.983, 11.341], [5.986, 10.141, 10.779], [4.377, 3.445, 6.973], [8.325, 4.834, 6.754], [2.793, 5.748, 7.12], [3.972, 4.904, 6.341], [1.731, 2.239, 9.043], [9.006, 8.667, 5.733], [4.59, 0.537, 13.955], [4.924, 1.606, 12.811], [6.05, 4.673, 8.981], [5.982, 8.538, 11.11], [5.438, 9.182, 6.81], [8.047, 7.608, 6.53], [8.058, 1.578, 7.176], [3.512, 2.842, 10.93], [4.524, 8.079, 10.532], [2.16, 9.079, 7.942], [0.265, 2.458, 6.982], [9.608, 6.411, 8.764], [4.755, 3.789, 8.534], [6.99, 3.975, 10.142], [0.987, 5.859, 12.812], [10.187, 0.228, 13.872], [3.973, 8.956, 6.134], [7.541, 5.705, 12.154], [6.451, 1.424, 7.054], [7.643, 3.191, 12.728], [8.9, 4.428, 18.665], [10.213, 9.863, 7.612], [8.377, 6.879, 11.386], [3.873, 4.182, 16.119], [1.187, 9.284, 5.535], [5.38, 5.888, 9.797], [4.275, 3.031, 12.312], [9.506, 5.06, 7.866], [9.292, 6.089, 10.287], [2.809, 3.728, 14.967], [5.422, 9.258, 8.453], [1.712, 4.614, 7.592], [3.032, 2.526, 6.86], [6.487, 8.022, 6.403], [5.645, 2.652, 6.342], [3.963, 6.687, 9.916], [9.346, 2.083, 6.316], [3.34, 6.514, 8.433], [2.411, 8.58, 6.407], [6.914, 4.845, 7.6], [7.313, 7.818, 10.572], [8.411, 7.38, 8.139], [0.437, 9.441, 10.078], [5.838, 10.126, 14.573], [2.662, 1.636, 10.23], [0.404, 7.352, 8.536], [8.251, 6.157, 5.817], [1.647, 2.975, 7.614], [6.047, 0.08, 6.25], [2.158, 6.851, 12.41], [5.942, 1.275, 8.587], [6.929, 4.27, 11.747], [10.173, 9.781, 5.991], [5.231, 0.076, 9.398], [8.738, 3.546, 5.832], [3.715, 0.538, 9.664], [0.667, 8.96, 8.556], [5.367, 4.197, 12.21], [1.505, 8.404, 12.44], [3.61, 9.811, 13.52], [3.254, 3.492, 13.473], [2.022, 4.496, 20.755], [9.019, 4.49, 20.762], [0.27, 0.355, 20.464], [0.275, 7.08, 21.857], [7.394, 8.339, 18.086], [7.388, 1.43, 15.433], [7.273, 5.606, 20.477], [2.209, 5.53, 17.084], [7.273, 0.356, 20.471], [5.524, 5.936, 22.288], [0.254, 3.077, 20.273], [3.771, 1.827, 21.856], [2.082, 9.601, 18.659], [2.02, 0.687, 22.274], [0.232, 4.994, 17.041], [5.519, 3.124, 22.241], [4.092, 1.305, 15.303], [2.03, 8.38, 22.22], [3.789, 8.329, 20.268], [0.266, 1.828, 21.856], [3.748, 9.585, 16.537], [3.78, 7.082, 21.856], [1.751, 2.556, 15.447], [9.026, 8.377, 22.234], [7.373, 4.452, 15.912], [2.026, 5.94, 22.28], [2.014, 3.127, 22.223], [5.525, 9.742, 20.752], [0.267, 8.722, 18.062], [9.022, 0.682, 22.281], [3.775, 0.356, 20.462], [5.53, 8.378, 22.231], [5.475, 0.501, 16.837], [2.266, 0.762, 16.585], [5.525, 4.491, 20.764], [5.51, 9.318, 18.486], [8.271, 3.082, 14.551], [4.024, 6.449, 17.674], [5.555, 5.264, 16.831], [5.517, 0.682, 22.279], [2.028, 4.344, 18.65], [7.277, 9.654, 16.559], [7.269, 1.828, 21.864], [6.862, 1.413, 17.949], [9.021, 9.741, 20.754], [9.259, 7.438, 17.396], [9.028, 5.934, 22.285], [3.779, 3.078, 20.275], [5.511, 6.805, 15.496], [3.777, 5.604, 20.472], [8.792, 0.742, 17.033], [10.166, 10.222, 12.322], [9.134, 1.811, 18.72], [9.731, 2.488, 16.379], [9.013, 3.125, 22.239], [7.267, 3.075, 20.278], [2.023, 9.746, 20.748], [0.244, 10.279, 16.866], [0.272, 5.603, 20.471], [3.615, 8.364, 18.114], [1.503, 1.764, 18.01], [0.182, 3.168, 18.186], [1.711, 7.438, 17.414], [4.091, 1.586, 17.797], [6.986, 6.404, 17.777], [4.832, 8.072, 14.188], [8.922, 9.625, 18.639], [0.269, 8.327, 20.271], [7.278, 7.082, 21.863], [8.795, 5.484, 17.046], [7.279, 8.326, 20.273], [0.619, 5.145, 14.047], [6.0, 8.196, 12.692], [5.3, 4.079, 18.55], [7.652, 2.182, 19.004], [9.977, 4.238, 14.557], [1.881, 5.079, 15.064], [0.185, 2.794, 15.075], [2.074, 9.598, 13.335], [10.442, 8.656, 12.027], [3.362, 7.016, 13.503], [9.976, 1.844, 13.986], [7.44, 10.339, 14.966], [4.259, 2.886, 18.695], [1.22, 10.371, 14.397], [0.572, 10.577, 11.08], [8.963, 10.081, 14.713]]}, "run_times": ["melt and quench of 2 cells with the learned potential PET-MAD, 64 runs (160 atoms): 2,552 to 5,423 s each on 4 vCPUs (AMD EPYC, Intel Xeon).", "r²SCAN relaxation, 127 runs (160 atoms): 100 to 763 s each on 16 vCPUs (AMD EPYC, Intel Xeon).", "HSE06 single point, 4 runs (160 atoms): 381 to 795 s each on 16 vCPUs (AMD EPYC, Intel Xeon)."]}